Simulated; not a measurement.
{"formula": "CsTl2Mn3Cl9", "space_group": "R-3m", "property": "magnetic ordering temperature, exchange couplings and magnons", "method": {"name": "r²SCAN+U+rVV10 (U = 1.7 eV on Mn) fit to collinear orders' energies, with a classical Monte Carlo", "program": "The DFT code and UppASD 6.0.2", "known_error": "On oxides and fluorides with a U it was mostly too low, and came within a quarter of the measured ordering temperature for 7 of 9 in our first test but only 1 of 11 in a second, where it gave 0.1 to 2 times the measured one, and it was far too high for a ferromagnetic iodide."}, "notes": ["The couplings are from the energies of collinear orders, with the relaxed crystal held. 13 runs were made, in cells of up to 30 atoms. The k-meshes have 12 to 25 points.", "The magnons are from linear spin-wave theory without anisotropy.", "The Curie–Weiss temperature is much rougher than an ordering temperature, and can have the wrong sign where couplings compete.", "A coupling's neighbours are the number of such pairs that an atom of its first site has, on average.", "With the same couplings, quantum spins S would have mean-field and Curie–Weiss temperatures (S + 1)/S times as large as these classical ones.", "With a U the couplings and magnons may still be too strong. Classical spins order too low, which can hide that in the temperature.", "An element's sites are numbered as they come in the structure.", "The values leave out spin–orbit coupling.", "The remaining notes are on the crystal's structure and ground state.", "In our tests on five chlorides and bromides, the gap in r²SCAN with a U was up to 1.5 eV too narrow.", "With spin–orbit coupling a gap in r²SCAN+U+rVV10 is usually too narrow, so it needn't be nearer the real one than the gap without.", "r²SCAN+U+rVV10 can choose the wrong magnetic order, or give one to a crystal that really has none."], "caution": "The crystal's structure or ground state is in some doubt; see the notes after the results.", "values": {"neel_temperature_K": 71, "mean_field_temperature_K": 139, "curie_weiss_temperature_K": -151, "model_keeps_the_order": true, "magnon_bandwidth_meV": 15, "fastest_magnon_speed_km_per_s": 6.2, "slowest_magnon_speed_km_per_s": 3.7, "mean_spins_with_what_they_induce_μB": {"Mn1": 5.0, "Mn2": 5.0}, "chief_couplings": [{"pair": "Mn1–Mn2", "distance_Å": 3.07, "neighbours": 2, "spins": "opposed", "J_meV": -15.1}, {"pair": "Mn1–Mn2", "distance_Å": 7.19, "neighbours": 6, "spins": "parallel", "J_meV": -0.1}, {"pair": "Mn2–Mn2", "distance_Å": 4.97, "neighbours": 3, "spins": "opposed", "J_meV": -8.6}, {"pair": "Mn2–Mn2", "distance_Å": 7.07, "neighbours": 6, "spins": "parallel", "J_meV": -0.34}]}, "structure": {"cell": {"a": 7.066, "c": 26.971}, "sites": [["Cs", "3a", 0, 0, 0], ["Tl", "6c", 0, 0, 0.2206], ["Mn", "3b", 0, 0, 0.5], ["Mn", "6c", 0, 0, 0.386], ["Cl", "9e", 0.5, 0, 0], ["Cl", "18h", 0.1642, 0.8358, 0.5561]], "relaxed_in": "r²SCAN+U+rVV10 (U = 1.7 eV on Mn)", "starting_structure": "a calculated one, made by putting other elements into a structure from the Materials Project or the Crystallography Open Database and relaxing it with the learned potential PET-OMat"}, "ground_state": {"method": "r²SCAN+U+rVV10", "program": "dft", "energy_above_hull_meV_per_atom": 20, "magnetic_order": "antiferromagnetic"}, "notes_on_the_results": {"notes": ["They are fitted to E = −Σ J e·e over pairs of unit vectors, so a positive J favours parallel spins. There are 6 couplings, out to 7.2 Å, which take in those of longer bonds. Of the couplings, 2 are too small to tell from none, and taken as none. The fit misses the energies by 0.17 meV per spin, where those energies span 38 meV per spin.", "All of one atom's couplings add up to: Mn1 +29.6, Mn2 +38.5 meV. In such a sum each counts as positive where it favours this order. In the model, parallel spins lie 37 meV per spin above this order, with the structure held.", "In the model this order is stable against every small turn, so no spiral, canting or other order lies lower.", "The remaining notes are on the crystal's structure and ground state.", "The ground state's band edges weren't searched for again with spin–orbit coupling, so its gap with that may be too wide."]}, "run_times": {"this_property": ["r²SCAN+U+rVV10 single point, 10 runs (30 atoms, spin-polarised): from 7 s (12 k-points) to 25 s (15 k-points) on 16 vCPUs, summing to 2.5 min.", "r²SCAN+U+rVV10 single point, 3 runs (15 atoms, 25 k-points, spin-polarised): 15 to 22 s each on 4 vCPUs (Intel Xeon), summing to 53 s.", "UppASD, classical Heisenberg Monte Carlo temperature scan with the model's ground state and spin waves (6 spins and 34 couplings per cell, supercells of some thousands of spins): 20 s on 16 vCPUs (AMD EPYC).", "Together these used 50 vCPU-minutes."]}}